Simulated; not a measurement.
{"formula": "MnFe2Ti3(PO4)6", "space_group": "P1", "property": "altermagnetism and spin splitting", "method": {"name": "r²SCAN+U (U = 1.7 eV on Mn, 2.5 eV on Fe and 1.4 eV on Ti)", "program": "dft", "known_error": "Its classing of a given order agreed with a second analysis for all 137 antiferromagnets in our tests, so it is as sure as the calculated order and structure."}, "notes": ["The remaining notes are on the crystal's structure and ground state.", "In our tests on oxides, the gap in r²SCAN with a U missed measured ones by 0.5 eV on average, and was about as often too wide as too narrow.", "r²SCAN+U can choose the wrong magnetic order, or give one to a crystal that really has none.", "With a U, an order of the d orbitals can distort a crystal far more than it really does."], "caution": "The crystal's structure or ground state is in some doubt; see the notes after the results.", "values": {"is_altermagnet": false, "largest_spin_moment_within_a_sphere_μB": 4.13}, "structure": {"cell": {"a": 8.443, "b": 8.518, "c": 8.519, "alpha": 60.83, "beta": 61.1, "gamma": 61.12}, "sites": [["Mn", "1a", 0, 0, 0], ["Fe", "1a", 0.1384, 0.1439, 0.1405], ["Fe", "1a", 0.6404, 0.6451, 0.6419], ["Ti", "1a", 0.2844, 0.289, 0.2864], ["Ti", "1a", 0.4973, 0.4993, 0.4972], ["Ti", "1a", 0.7876, 0.7932, 0.7908], ["P", "1a", 0.0966, 0.6831, 0.4006], ["P", "1a", 0.1943, 0.599, 0.8956], ["P", "1a", 0.3988, 0.1008, 0.6829], ["P", "1a", 0.5935, 0.8995, 0.1921], ["P", "1a", 0.6822, 0.4027, 0.0994], ["P", "1a", 0.8958, 0.195, 0.5958], ["O", "1a", 0.025, 0.6533, 0.8319], ["O", "1a", 0.0574, 0.2008, 0.4011], ["O", "1a", 0.1035, 0.8714, 0.2445], ["O", "1a", 0.1401, 0.5227, 0.334], ["O", "1a", 0.1754, 0.7481, 0.9524], ["O", "1a", 0.1972, 0.4049, 0.0576], ["O", "1a", 0.2433, 0.1036, 0.8718], ["O", "1a", 0.2477, 0.6152, 0.4907], ["O", "1a", 0.3337, 0.1437, 0.5209], ["O", "1a", 0.3907, 0.5661, 0.7348], ["O", "1a", 0.3976, 0.0605, 0.1962], ["O", "1a", 0.4862, 0.2529, 0.617], ["O", "1a", 0.5224, 0.3344, 0.1408], ["O", "1a", 0.5569, 0.9038, 0.7017], ["O", "1a", 0.5609, 0.7373, 0.3855], ["O", "1a", 0.6137, 0.489, 0.2516], ["O", "1a", 0.6483, 0.8374, 0.0233], ["O", "1a", 0.699, 0.5615, 0.9033], ["O", "1a", 0.7359, 0.3904, 0.5604], ["O", "1a", 0.7436, 0.9576, 0.1726], ["O", "1a", 0.8327, 0.0269, 0.6479], ["O", "1a", 0.8733, 0.2483, 0.1042], ["O", "1a", 0.8975, 0.7007, 0.5571], ["O", "1a", 0.9532, 0.173, 0.7465]], "relaxed_in": "r²SCAN+U (U = 1.7 eV on Mn, 2.5 eV on Fe and 1.4 eV on Ti)", "starting_structure": "a calculated one from the Materials Project"}, "ground_state": {"method": "r²SCAN+U", "program": "dft", "energy_above_hull_meV_per_atom": 26, "magnetic_order": "antiferromagnetic"}, "notes_on_the_results": {"notes": ["In the calculated order, spins are parallel out to 2.91 Å, and opposed in all of the Fe2–Mn pairs at 4.99 Å and in all at 5.02 Å. An element's sites are numbered as they come in the structure. The real crystal's pattern can be another.", "It isn't an altermagnet, since a translation takes one spin's atoms to the other's, which makes the two spins' bands the same at every k-point. None of the orders that were searched is one.", "The remaining notes are on the crystal's structure and ground state.", "The crystal's structure is within 0.1 Å of space group R3.", "The crystal's relaxation began in space group R3 with 36 atoms in the primitive cell, and didn't keep that symmetry."]}}